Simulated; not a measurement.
{"formula": "Al2SbAs", "space_group": "P-4m2", "property": "quasiparticle band gap", "method": {"name": "G₀W₀ from r²SCAN, without phonons or spin–orbit coupling, but for the values that name the coupling", "program": "dft", "known_error": "In our tests on 16 semiconductors with heavy atoms, none an oxide, G₀W₀ from r²SCAN missed the measured band gap by 0.2 eV on average without spin–orbit coupling, and by 0.13 with it."}, "notes": ["For the gap with spin–orbit coupling, each band edge is moved as the coupling moves it in r²SCAN.", "The DFT code gives the quasiparticle levels, and our own scripts extrapolate them in plane waves and k-points and interpolate them onto a denser mesh of k-points."], "values": {"band_gap_eV": 1.62, "gap_type": "direct", "valence_top_at": "Γ", "conduction_bottom_at": "Γ", "least_direct_gap_eV": 1.62, "numerical_error_eV": 0.06, "quasiparticle_weight_at_valence_top": 0.78, "quasiparticle_weight_at_conduction_bottom": 0.79, "gap_between_the_same_states_in_r²SCAN_eV": 1.07, "gap_between_the_same_states_with_bare_exchange_eV": 5.9, "band_gap_with_spin_orbit_eV": 1.45, "least_direct_gap_with_spin_orbit_eV": 1.45}, "structure": {"cell": {"a": 4.177, "c": 5.92}, "sites": [["Al", "2g", 0, 0.5, 0.2692], ["Sb", "1a", 0, 0, 0], ["As", "1c", 0.5, 0.5, 0.5]], "relaxed_in": "r²SCAN+rVV10", "starting_structure": "an ordered model of a disordered alloy, made by putting other elements into a structure from the Materials Project or the Crystallography Open Database and relaxing it with the learned potential PET-OMat"}, "ground_state": {"method": "r²SCAN+rVV10", "program": "dft", "energy_above_hull_meV_per_atom": 37, "band_gap_eV": 1.03, "band_gap_with_spin_orbit_eV": 0.86, "magnetic_order": "none"}, "notes_on_the_results": {"notes": ["G₀W₀ starts from r²SCAN without rVV10, whose gap on this structure is 1.07 eV.", "On 108 k-points, with the screening and the empty bands cut off at 100 eV, G₀W₀'s gap is an unconverged 1.49 eV. Extrapolating the mesh, from 64 and 108 points, changes that by +0.02 eV. Extrapolating the basis, by runs with harder PAW files and cutoffs of up to 400 eV on a coarser mesh, and by a remainder that is fitted to higher cutoffs in small cells, changes it by +0.11 eV. The numerical error is about ±0.06 eV, mostly from the basis."]}, "run_times": {"this_property": ["G₀W₀@r²SCAN quasiparticle energies with their ground state, 6 runs (4 atoms): from 7 s (4 k-points, 253 bands, 100 eV screening cutoff) to 55 s (4 k-points, 1,905 bands, 400 eV screening cutoff) on 4 vCPUs, summing to 2.2 min.", "r²SCAN+rVV10 single point with band energies (4 atoms, 96 k-points, bands at 26 k-points): 6 s on 4 vCPUs (AMD EPYC).", "r²SCAN single point, 2 runs (4 atoms): 5 s (96 k-points) and 9 s (392 k-points) on 4 vCPUs (AMD EPYC).", "r²SCAN single point with band energies, 2 runs (4 atoms, 96 k-points): 5 s (bands at 78 k-points) and 5 s (bands at 14 k-points) on 4 vCPUs (AMD EPYC).", "r²SCAN+SOC single point with band energies (4 atoms, 96 k-points, with a search for the band edges over many further k-points): 5 s on 16 vCPUs (AMD EPYC).", "Together these used 12 vCPU-minutes."]}}